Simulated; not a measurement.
{"material": "amorphous Si₇₀Y₃₀ oxide", "family": "silicate glasses and oxynitrides", "design": {"base": "Si", "second": "Y", "second_percent": 30, "third": null, "third_percent": 0, "fourth": null, "fourth_percent": 0, "nitrogen": 0}, "nominal_atomic_percent": {"O": 64.91, "Si": 24.56, "Y": 10.53}, "method": "One cell of this glass, which learned potentials quenched from the melt and DFT then relaxed. One cell's values scatter about the glass's. Springs kept the hot anions from pairing. So fast a quench leaves more disorder than a real glass has, and the composition may really crystallise or unmix. VASP then calculated the cells in r²SCAN+rVV10 at one k-point, without spin. A cell counts as relaxed if no force is over 0.15 eV/Å. A learned potential proposes how the ions follow a strain or a field, and directions in which it slides are pinned. That can leave one cell's modulus a fifth too high. The moduli are Voigt's averages, an upper bound. Neighbours are counted within 1.32 times the cation's usual distance to its three nearest anions, and their means are over the cations. The mean bond length averages each kind of bond's median. The formation energy is from the elements' crystals and molecules, whose runs had their own cutoff and k-meshes, with no correction. The electrons' responses are plain r²SCAN's. The spectrum is of independent electrons on a finer mesh, with the empty bands raised by HSE06's shift. Tauc's line is fitted where α is 30,000 to 200,000 per cm, and no gap is given where it ends well below the cells' lowest transitions. The index is at 633 nm, from ε∞ in a finite field, with that spectrum's dispersion.", "check_against_measurements": {"summary": "Against measurements on dense films and bulk glasses of oxides and oxynitrides, this method's mean error, and its root-mean-square error in a change, were: density 1% low and 5% (45 cases); Young's modulus 18% low and 21% (29 cases); index 1% high and 3% (34 cases); dielectric constant κ 3% low and 37% (76 cases); Tauc gap 13% low and 23% (31 cases, and 1 with no value). Over amorphous materials of all sorts, they were 1% high and 2% for 50 bond lengths, and 1% high and 13% for 53 coordination numbers. No formation energy or thermal conductivity was compared.", "properties": {"density": {"bar": "met", "least_change_taken_as_resolved": "12%"}, "Young's modulus": {"bar": "missed, with an error in a change of 21% (23% among films), against a bar of 11% and 64% for predicting no change", "least_change_taken_as_resolved": "26%"}, "refractive index": {"bar": "missed, with an error in a change of 4.1% among films, against a bar of 3.5% and 19% for predicting no change", "least_change_taken_as_resolved": "7%"}, "dielectric constant κ": {"bar": "missed, with an error in a change of 37% (45% among films), against a bar of 15% and 90% for predicting no change", "least_change_taken_as_resolved": "57%"}, "Tauc gap": {"bar": "missed, with an error in a change of 23%, against a bar of 9% and 39% for predicting no change", "least_change_taken_as_resolved": "26%"}, "mean bond length": {"bar": "missed, with an error in a change of 2.7% among films, against a bar of 2% and 22% for predicting no change", "least_change_taken_as_resolved": "4%"}, "mean coordination number": {"bar": "missed, with an error in a change of 13% (15% among films), against a bar of 10% and 69% for predicting no change", "least_change_taken_as_resolved": "17%"}}}, "atoms_in_the_cell": {"O": 63, "Si": 24, "Y": 10}, "density_g_per_cm3": 3.305, "youngs_modulus_gpa": 76.578, "mean_coordination": 4.735, "mean_bond_length_angstrom": 1.906, "formation_energy_ev_per_atom": -3.224, "static_dielectric_constant": 7.96, "refractive_index": 1.654, "tauc_gap_ev": 6.841, "bulk_modulus_gpa": 55.892, "shear_modulus_gpa": 30.11, "electronic_dielectric_constant": 2.693, "hse06_gap_between_levels_at_gamma_ev": 6.316, "failures": [], "structure_from_the_learned_potential": {"cubic_cell_side_angstrom": 10.91, "positions_angstrom": {"O": [[6.35, 1.726, 7.382], [6.681, 3.243, 5.23], [5.44, 7.213, 8.997], [5.962, 0.865, 10.042], [1.097, 9.383, 10.52], [8.181, 10.092, 7.367], [2.201, 6.016, 6.065], [0.104, 2.675, 7.275], [7.7, 5.565, 5.318], [5.908, 8.864, 5.591], [6.161, 5.196, 3.109], [1.529, 6.452, 10.713], [2.498, 2.8, 8.806], [8.011, 5.727, 1.329], [4.93, 3.217, 9.245], [3.651, 4.576, 2.837], [9.715, 3.973, 2.397], [4.253, 6.967, 3.77], [2.938, 10.743, 9.405], [0.67, 3.825, 4.338], [9.813, 9.465, 1.124], [5.179, 9.789, 8.011], [1.62, 0.111, 5.253], [5.333, 5.019, 0.738], [8.319, 0.72, 2.063], [10.012, 5.714, 6.678], [4.011, 9.25, 2.744], [10.853, 10.42, 7.21], [3.516, 8.339, 6.798], [3.076, 2.246, 5.936], [1.804, 7.382, 8.291], [6.186, 5.028, 7.392], [10.035, 7.434, 10.204], [0.689, 4.946, 8.701], [8.971, 7.803, 5.224], [3.264, 7.07, 1.377], [2.791, 0.014, 1.134], [8.087, 9.146, 2.908], [9.798, 4.255, 10.668], [0.885, 7.908, 2.039], [7.372, 9.917, 0.34], [0.839, 1.108, 10.646], [9.392, 1.262, 8.577], [4.075, 10.846, 6.078], [7.683, 3.161, 0.891], [5.025, 2.63, 1.828], [10.218, 10.0, 4.627], [9.533, 9.788, 9.491], [1.085, 8.476, 5.855], [8.694, 3.611, 8.158], [5.036, 9.354, 10.688], [4.892, 5.009, 5.301], [3.249, 5.341, 9.074], [7.77, 7.129, 8.125], [6.795, 0.778, 4.745], [3.564, 0.786, 3.611], [1.061, 5.354, 2.151], [5.427, 0.185, 1.766], [5.848, 7.396, 1.717], [7.234, 5.196, 9.683], [10.081, 5.99, 3.979], [8.703, 1.848, 6.078], [3.12, 3.772, 0.286]], "Si": [[4.367, 7.743, 2.353], [0.47, 10.002, 5.721], [4.27, 3.952, 1.44], [6.539, 6.114, 8.558], [10.909, 4.729, 3.234], [6.42, 5.861, 1.622], [10.427, 8.917, 10.588], [5.866, 10.632, 0.253], [8.38, 10.114, 1.644], [4.738, 9.398, 6.473], [4.661, 5.414, 3.782], [2.112, 7.474, 6.618], [1.761, 6.0, 9.206], [9.444, 2.442, 7.369], [3.878, 10.794, 2.309], [8.838, 4.288, 1.057], [9.188, 6.229, 5.43], [9.526, 10.6, 8.1], [1.658, 6.684, 1.407], [3.492, 3.808, 9.597], [6.417, 4.754, 5.823], [7.053, 1.819, 5.948], [3.048, 0.85, 5.159], [1.893, 10.843, 10.666]], "Y": [[10.113, 8.232, 3.273], [7.838, 9.675, 5.103], [1.571, 3.943, 6.238], [4.329, 1.22, 8.231], [7.044, 2.963, 9.596], [7.052, 8.98, 9.007], [9.429, 5.753, 8.87], [0.356, 2.833, 9.581], [6.836, 2.074, 2.752], [3.681, 8.558, 9.274]]}}, "structure_relaxed_by_dft": {"cubic_cell_side_angstrom": 10.891, "positions_angstrom": {"O": [[6.346, 1.713, 7.377], [6.654, 3.231, 5.224], [5.422, 7.204, 9.0], [5.974, 0.847, 10.022], [1.117, 9.35, 10.499], [8.17, 10.071, 7.348], [2.194, 6.014, 6.011], [0.106, 2.671, 7.252], [7.693, 5.54, 5.311], [5.901, 8.821, 5.594], [6.142, 5.188, 3.115], [1.57, 6.475, 10.675], [2.481, 2.791, 8.784], [8.003, 5.72, 1.336], [4.917, 3.204, 9.23], [3.635, 4.567, 2.836], [9.71, 3.964, 2.394], [4.24, 6.962, 3.778], [2.935, 10.727, 9.383], [0.698, 3.818, 4.332], [9.815, 9.462, 1.122], [5.164, 9.769, 8.008], [1.62, 0.132, 5.237], [5.316, 5.03, 0.745], [8.289, 0.71, 2.054], [10.008, 5.7, 6.67], [4.002, 9.253, 2.762], [10.85, 10.407, 7.203], [3.499, 8.323, 6.794], [3.1, 2.245, 5.956], [1.768, 7.371, 8.246], [6.174, 5.015, 7.392], [10.026, 7.402, 10.214], [0.686, 4.929, 8.691], [8.964, 7.787, 5.221], [3.274, 7.073, 1.378], [2.786, 0.03, 1.133], [8.088, 9.105, 2.899], [9.772, 4.238, 10.644], [0.897, 7.911, 2.031], [7.356, 9.862, 0.341], [0.816, 1.09, 10.623], [9.369, 1.262, 8.557], [4.071, 10.817, 6.064], [7.659, 3.154, 0.897], [4.994, 2.619, 1.798], [10.185, 10.011, 4.618], [9.533, 9.76, 9.471], [1.079, 8.475, 5.806], [8.666, 3.61, 8.124], [5.0, 9.336, 10.689], [4.87, 4.992, 5.308], [3.242, 5.335, 9.014], [7.754, 7.114, 8.117], [6.766, 0.761, 4.738], [3.566, 0.814, 3.607], [1.062, 5.355, 2.131], [5.427, 0.188, 1.768], [5.853, 7.403, 1.739], [7.217, 5.182, 9.683], [10.074, 5.976, 3.972], [8.687, 1.839, 6.054], [3.099, 3.795, 0.272]], "Si": [[4.367, 7.748, 2.365], [0.467, 10.007, 5.702], [4.25, 3.955, 1.43], [6.517, 6.102, 8.561], [0.016, 4.719, 3.227], [6.412, 5.862, 1.632], [10.422, 8.892, 10.577], [5.857, 10.601, 0.256], [8.371, 10.081, 1.636], [4.729, 9.369, 6.47], [4.64, 5.405, 3.79], [2.098, 7.468, 6.582], [1.754, 5.997, 9.17], [9.427, 2.442, 7.344], [3.873, 10.795, 2.308], [8.821, 4.276, 1.062], [9.179, 6.212, 5.419], [9.514, 10.579, 8.086], [1.669, 6.686, 1.396], [3.48, 3.806, 9.563], [6.401, 4.741, 5.821], [7.033, 1.807, 5.935], [3.055, 0.86, 5.155], [1.891, 10.823, 10.646]], "Y": [[10.122, 8.225, 3.283], [7.815, 9.647, 5.082], [1.59, 3.937, 6.243], [4.311, 1.212, 8.198], [7.033, 2.941, 9.578], [7.035, 8.97, 8.987], [9.409, 5.742, 8.856], [0.347, 2.819, 9.572], [6.806, 2.064, 2.74], [3.649, 8.531, 9.28]]}}, "run_times": ["melt and quench on the learned potential PET-MAD-S 1.6 (with VASP's single points, to correct its pressure), 6 runs (97 to 102 atoms): 4,743 to 5,230 s each on 4 vCPUs (Intel Xeon).", "r²SCAN+rVV10 relaxation in VASP, 6 runs (97 to 102 atoms): 243 to 2,126 s each on 16 vCPUs (AMD EPYC, Intel Xeon).", "r²SCAN response to a field in VASP, 4 runs (97 atoms): 1,124 to 2,224 s each on 16 vCPUs (AMD EPYC).", "r²SCAN+rVV10 force constants in VASP, 4 runs (97 atoms): 371 to 760 s each on 16 vCPUs (AMD EPYC, Intel Xeon).", "r²SCAN+rVV10 elastic constants in VASP, 5 runs (97 to 102 atoms): 718 to 1,351 s each on 16 vCPUs (AMD EPYC).", "HSE06 levels in VASP, 4 runs (97 atoms): 129 to 435 s each on 16 vCPUs (AMD EPYC, Intel Xeon).", "r²SCAN optical spectrum in VASP, 4 runs (97 atoms): 457 to 766 s each on 16 vCPUs (AMD EPYC, Intel Xeon).", "r²SCAN response to a field in VASP (again, by damped steps, as the Born charges had missed their sum rule) (97 atoms): 3,181 s on 16 vCPUs (AMD EPYC).", "r²SCAN+rVV10 elastic constants in VASP, with no result: 1,025 s on 16 vCPUs (Intel Xeon)."]}